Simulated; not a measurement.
{"formula": "Zr3Cu4Ge2", "space_group": "P-62m", "property": "Bader charges", "method": {"name": "r²SCAN, with Bader's analysis of the density", "program": "our DFT code", "known_error": "In our tests on over 100 crystals, our DFT code's and VASP's mean charges of an element differed by 0.01 e in the median, and by about 0.3 e at most, in perchlorates, where our DFT code's match a calculation with all the electrons."}, "notes": ["Sites are numbered by element in the order of the structure's list, and are given only where an element's atoms differ by 0.05 e or more.", "A Bader charge is not an oxidation state: in a salt it's usually smaller, and in an alloy it also counts how the atoms share the space.", "Our own script averages the atoms' charges, and gives any maximum of the density on a bond between two like atoms of a non-metal or metalloid to those atoms.", "Electrons between the atoms, as in an electride, count as an atom's unless the density has a maximum there."], "values": {"mean_charges_e": {"Zr": 1.51, "Cu": -0.47, "Ge": -1.32}, "charges_of_unlike_sites_e": {"Cu1": -0.67, "Cu2": -0.4}, "mean_basin_volumes_Å3": {"Zr": 14.5, "Cu": 14.5, "Ge": 20.3}}, "structure": {"cell": {"a": 6.404, "c": 4.007}, "sites": [["Zr", "3f", 0.4082, 0, 0], ["Cu", "1a", 0, 0, 0], ["Cu", "3g", 0.7617, 0, 0.5], ["Ge", "2d", "1/3", "2/3", 0.5]], "relaxed_in": "r²SCAN", "starting_structure": "a calculated one from the Materials Project"}, "ground_state": {"method": "r²SCAN", "program": "our DFT code", "energy_above_hull_meV_per_atom": 0, "magnetic_order": "none"}, "run_times": {"this_property": ["Our DFT code, r²SCAN single point with Bader charges (9 atoms, 768 k-points): 75 s on 4 vCPUs (AMD EPYC)."]}}